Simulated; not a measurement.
{"formula": "ZnSc4Se3", "space_group": "Cmmm", "property": "relaxed structure and formation energy", "method": {"name": "r²SCAN", "program": "dft", "known_error": "On compounds other than oxides and halides in our tests, it missed measured formation enthalpies by 0.06 eV per atom and volumes by 1.6% on average. Its competing phases and elements may have used any of our builds. Put on one zero, their energies agreed within 0.13 meV per atom in nine of ten, but about one magnetic run in fifty ended in another state."}, "notes": ["A learned potential took the relaxation's first steps, and DFT finished it. No distortion of lower symmetry was looked for, except any that an order of spins or orbitals brings, so the crystal may be unstable against one.", "The hull is built from a list of measured and predicted phases of these elements, in the same method. Most of those were relaxed by a learned potential and then loosely by DFT, which in a few left the potential's cell as it was.", "In our tests the cohesive energies of 22 transition metals missed by 0.4 eV per atom on average, and a compound carries its elements' errors in proportion.", "The states at the Fermi level are averaged over about 0.1 eV.", "A label such as Sc1 counts that element's sites, in the structure's order.", "Our list of phases has no other structure of this formula, so none was compared."], "structure": {"cell": {"a": 7.914, "b": 10.969, "c": 3.767}, "sites": [["Zn", "2a", 0, 0, 0], ["Sc", "4h", 0.2442, 0, 0.5], ["Sc", "4i", 0, 0.2416, 0], ["Se", "2b", 0.5, 0, 0], ["Se", "4f", 0.25, 0.25, 0.5]], "relaxed_in": "r²SCAN", "before_relaxation": {"source": "a calculated one from the Alexandria database", "space_group": "Cmmm", "cell": {"a": 7.929, "b": 10.972, "c": 3.784}, "sites": [["Zn", "2a", 0, 0, 0], ["Sc", "4h", 0.2471, 0, 0.5], ["Sc", "4i", 0, 0.2448, 0], ["Se", "2b", 0.5, 0, 0], ["Se", "4f", 0.25, 0.25, 0.5]]}}, "values": {"formation_energy_eV_per_atom": -1.434, "energy_above_hull_meV_per_atom": 45, "cohesive_energy_eV_per_atom": 4.58, "band_gap_eV": 0.0, "states_at_fermi_level_per_eV_per_atom": 0.33, "unenhanced_sommerfeld_coefficient_mJ_per_K2_per_mol_of_atoms": 0.77, "density_g_per_cm3": 4.9, "volume_Å3_per_atom": 20.44, "magnetic_order": "none", "dimensions_of_bonding": 3, "is_polar": false, "nearest_neighbours_Å": {"Zn–Sc": 2.65, "Sc–Se": 2.73}, "neighbours": {"Zn": "6 Sc (2 at 2.65 and 4 at 2.70 Å) [octahedron]", "Sc1": "2 Zn at 2.70 Å and 4 Se (2 at 2.74 and 2 at 2.76 Å)", "Sc2": "1 Zn at 2.65 Å and 5 Se (4 at 2.73 and 1 at 2.83 Å)", "Se1": "6 Sc (4 at 2.76 and 2 at 2.83 Å)", "Se2": "6 Sc (4 at 2.73 and 2 at 2.74 Å)"}, "shortest_distances_of_other_pairs_Å": {"Zn–Zn": 3.77, "Sc–Sc": 3.77}, "lowest_mixture_of_other_formulas": [{"formula": "ScSe", "space_group": "P6_3/mmc", "share_of_atoms": 0.75, "formation_energy_eV_per_atom": -1.836, "structure_is_by_analogy": true}, {"formula": "ScZn", "space_group": "Pm-3m", "share_of_atoms": 0.25, "formation_energy_eV_per_atom": -0.407, "structure_is_from": "the Materials Project"}], "energy_above_that_mixture_meV_per_atom": 45}, "notes_on_the_results": {"notes": ["Through its 4 Se, Sc1 shares edges with 5 Sc, and corners with 10 Sc (Sc–Se–Sc 86 to 180°). Through its 5 Se, Sc2 shares edges with 8 Sc, and corners with 9 Sc (Sc–Se–Sc 87 to 180°). That count leaves out Zn.", "The formation energy is relative to hcp Zn, hcp Sc (ferromagnetic in r²SCAN, unlike the real metal; the moments lower that metal by about 40 meV per Sc atom) and trigonal Se.", "The ScSe in the mixture lies 33 meV per atom below a measured form, which is in space group Fm-3m (COD 1537916).", "No lower state came from starting with parallel spins."]}, "run_times": {"relaxation_and_ground_state": ["The learned potential PET-MAD, first guess at the structure, which DFT may not use (8 atoms): 13 s on 4 vCPUs (AMD EPYC).", "r²SCAN single point, 5 runs (8 atoms): from 11 s (224 k-points, light settings) to 21 s (600 k-points) on 4 vCPUs (AMD EPYC), summing to 78 s.", "r²SCAN relaxation, 2 runs (8 atoms): 9 s (240 k-points, 5 steps) and 12 s (600 k-points, 4 steps) on 16 vCPUs (AMD EPYC).", "r²SCAN single point with band energies (8 atoms, 288 k-points, bands at 226 k-points): 9 s on 16 vCPUs (AMD EPYC).", "Together these used 14 vCPU-minutes."]}}